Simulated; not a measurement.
{"formula": "HgBeTe2", "space_group": "I-42d", "property": "point defect", "of": {"defect": "Al on Be's site"}, "method": {"name": "HSE06 supercell at one k-point, with the atoms held where r²SCAN+rVV10 left them after a search in PBEsol, and corrected for its size", "program": "VASP 6.6.1, with our DFT code for the band gap and the permittivities, and pydefect 0.10.1 for the correction", "known_error": "Twenty donors' levels were 0.13 eV from measured ones on average, but the eight deeper than 0.1 eV were 0.3 off and the worst 1.2."}, "notes": ["Charges from +1 to −1 were calculated, in a supercell of 48 atoms whose images lie 11.3 Å apart. There, at one mean-value k-point, away from Γ, VASP relaxed ten defect structures with PBEsol, and then, with r²SCAN+rVV10, the best at each charge that the defect held. A relaxation stops, often at its first step in the second functional, once it is predicted to gain under 4 meV more in the first or 8 meV in the second, and that gain is counted. One that runs out of steps may have up to 50 meV left. The size correction (after Kumagai and Oba) uses a static permittivity of 14.5 to 15.0 by axis.", "Only the nearest neighbours are listed, so longer bonds may be left out.", "A shallow level's depth isn't the hybrid's own, since the model takes its mass and permittivity from the study in r²SCAN.", "The remaining notes are on the crystal's structure and ground state.", "The gap in r²SCAN+rVV10 is typically 20 to 30% too narrow, by our tests.", "With spin–orbit coupling a gap in r²SCAN+rVV10 is usually too narrow, so it needn't be nearer the real one than the gap without."], "caution": "Some of these results are doubtful; see the notes after them.", "values": {"host_band_gap_eV": 1.91, "stable_charges": [1, 0], "transition_levels": [{"charges": "+1/0", "above_valence_band_eV": 1.89, "below_conduction_band_eV": 0.02, "kind": "shallow donor"}]}, "structure": {"cell": {"a": 6.127, "c": 11.804}, "sites": [["Hg", "4a", 0, 0, 0], ["Be", "4b", 0, 0, 0.5], ["Te", "8d", 0.3021, 0.25, 0.125]], "relaxed_in": "r²SCAN+rVV10", "starting_structure": "a calculated one from the Alexandria database"}, "ground_state": {"method": "r²SCAN+rVV10", "program": "our DFT code", "energy_above_hull_meV_per_atom": 13, "magnetic_order": "none"}, "notes_on_the_results": {"notes": ["VASP then ran HSE06 on two of the defect's structures and on the perfect cell, with the atoms held. Those are the states that were stable in r²SCAN or might become so, and the hybrid hasn't tested any other charge. The valence-band top is the perfect cell's highest level, moved by r²SCAN's step from its k-point to the true top, and the gap of 1.9 eV is HSE06's by our DFT code. These values leave out spin–orbit coupling, which narrows the ground state's gap by 0.27 eV.", "As the Fermi level rises through the gap, the defect's charge goes from +1 to 0. (+1/0) is shallow: no deeper state of its electron was found, and a hydrogen-like model with a calculated band mass of 0.29 free-electron masses binds it by roughly 0.018 eV. No negative state was found to be stable in the gap.", "Counting from the valence-band top, the study from r²SCAN+rVV10's energies, in the same gap, has (+1/0) shallow, about 0.018 eV from the conduction-band bottom by a hydrogen-like model.", "At a charge of +1, it has 4 Te at 2.60 Å, where Be had 4 Te at 2.45 Å.", "In HSE06 some of the charge is in a band at a charge of 0, so that state is left out.", "At a charge of −1 the extra electrons spread widely from each of the search's usual starting structures that settled in PBEsol, whose conduction band lies too low. So four distorted starting structures were relaxed again at a k-point where that band lies 0.24 eV higher. None gave a settled structure with those electrons localised in the gap. A DX centre isn't ruled out.", "These further numbers aren't settled. A state at a charge of 0 isn't counted, since some of the charge is in a band. If it is counted, then by HSE06's own states, at +1 and 0, (+1/0) lies 0.04 eV inside the conduction band. The energy of so spread an electron depends on the cell. At its one k-point, the perfect crystal's lowest empty level lies 0.29 eV above the conduction-band bottom, and the electron gains up to 0.10 eV by exchange with itself."]}, "run_times": {"this_property": ["Our DFT code, r²SCAN single point, 2 runs (8 atoms): 9 s (75 k-points) and 15 s (200 k-points) on 4 vCPUs (AMD EPYC).", "Our DFT code, r²SCAN single point with band energies, 3 runs (8 atoms): from 8 s (5×5×5 k-mesh, bands at 4 k-points) to 14 s (75 k-points, bands at 19 k-points) on 4 vCPUs (AMD EPYC), summing to 36 s.", "Our DFT code, HSE06 single point with band energies (8 atoms, 75 k-points, bands at 3 k-points): 49 s on 16 vCPUs (AMD EPYC).", "Our DFT code, r²SCAN DFPT Γ-point phonons, permittivity and Born charges with their ground state (8 atoms, 5×5×5 k-mesh, 7×7×7 k-mesh for the density and further k-points of its own for the field's response): 84 s on 16 vCPUs (AMD EPYC).", "pydefect, finite-size charge corrections, 10 runs: 2 to 3 s each on 4 vCPUs, summing to 23 s.", "Its runs, timed or not, include those on the perfect crystal, and the semilocal search for the defect's structures."]}}